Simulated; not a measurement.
{"film": "amorphous InGaZnO₄ of low density (5.24 g/cm³)", "defect": "one H in an oxygen vacancy", "method": "Plane-wave PAW DFT in VASP 6.6.1, with the potentials In_d, Ga_d_GW, Zn, O and H, at 450 eV, in a periodic amorphous cell of about 72 metal atoms, made self-consistent at the one k-point (¼, ¼, ¼). Each run begins with a rough one in PBEsol, which in a charged cell gives a BRMIX warning, as it starts from neutral atoms. Every run is a single point at a structure that r²SCAN relaxed in our DFT code, in a cell that a learned potential had quenched. A defect's structure is a minimum from a search about one site. It needn't be the lowest there, nor its charge the stable one. The cell has one defect for about 100 O, and a uniform background cancels any charge. Its O are matched to the perfect film's by the least movement, which also names any vacant site, and a distance from the defect is from the nearest of that site and its H. r²SCAN and LAK are meta-GGAs, and HSE06 is a screened hybrid. A shift is a core electron's binding energy, as XPS sees it, less its element's mean in the perfect cell. An initial-state shift has no hole, and is that of the depth of r²SCAN's 1s level, for the metals too. A shift with the hole comes from the cost in total energy of taking an electron from one atom's O 1s, In 3d, Ga 2p or Zn 2p shell and out of the cell, while the valence electrons relax, without spin, and the atoms and the other core electrons are held. That cost less the 1s level's depth is set against its mean over eight O, or two atoms of that metal, drawn at random from the perfect cell, and the difference is added to the initial-state shift. A defect's cell is aligned with the perfect one on the levels of the half of the atoms that lie furthest from the defect. The atoms described are any hydroxyl's O, the nearest metal to any H on metal and, where electrons are trapped, the nearby metal or pair of metals whose spheres gain most s electrons in r²SCAN. Beside an H, those must also match the metals that hold the electrons in our DFT code. If that leaves no O or no metal, the most changed one is added, which is that within 4 Å whose 1s level the defect moves most, up or down. In, Ga and Zn count as bonded to O within 2.65, 2.35 and 2.5 Å, and to H within 2.45, 2.2 and 2.25, and H to O within 1.3.", "film's_making": "The film is modelled by 8 cubic, periodic and stoichiometric cells of 168 atoms, with no surface and no hydrogen of their own. A learned potential cooled each from a melt, at 10 K/ps from 1,900 to 700 K, in a swollen box that it then released, which left it less dense, with wider voids. r²SCAN relaxed the cells to zero pressure, though a cube keeps a shear stress of about 1 GPa, and aged them: it put a vacancy (neutral, and +2) or a proton at each O, or a hydride beside each metal atom, relaxed, undid that and relaxed again, and kept any form that was over 0.04 eV lower with no O–O or metal–metal bond. A wider search can still find lower ones. A sputtered or ALD film isn't made so, and its structure may differ.", "known_errors": "An initial-state shift can have the wrong sign beside a defect: in our first 450 or so defects, r²SCAN's hole added 0.4 to 1.0 eV at a hydroxyl, and took 0.3 to 1.0 eV from a metal with trapped electrons, 0.2 ± 0.1 from a hydride's metal and 0.1 ± 0.2 from an O beside a vacancy. Beside a charged defect that was alone, with no free carriers, the shifts would be roughly 0.2 eV higher for each positive charge and lower for each negative one, which can be 100% of them, and that isn't added. The few drawn atoms leave the zero of the shifts with a hole unsure by about 0.04 eV, or 8% of a shift of 0.5 eV. In five defects' cells, a cutoff of 600 eV or four k-points moved r²SCAN's shifts by at most 0.01 eV, or 2% of their mean size. Between gases, such shifts were within about 5% of those of PySCF with all electrons, though each metal had only two or three gases. No larger cell was tried, and no second code has repeated a film.", "lab_check": "Against hydroxyls' measured O 1s shifts in eight crystalline hydroxides and oxyhydroxides, r²SCAN's were 14% (0.16 eV) off on average, mostly too small, which passes our bar of 25%. LAK's and HSE06's were 12% off. In amorphous InGaZnO₄, ZnGa₂O₄ and ZnAl₂O₄, seven separations of O 1s from a metal's line, less the same in that metal's own oxide, were 92% (0.23 eV) off in r²SCAN, which misses that bar, though the sources themselves scatter by 0.1 to 0.3 eV. The shifts of metal–metal bonds in GaSe and InSe had the right sign and were 33% too small, but are too few for a test. No shift at a vacancy or a hydride was checked.", "series": "XPS shifts: single H atoms in oxygen vacancies in amorphous InGaZnO₄ of low density (5.24 g/cm³)", "cell": {"name": "cell 7, site 102", "atoms_with_no_defect": "In24 Ga24 Zn24 O96", "side_Å": 13.43, "film's_density_g/cm³": 5.24}, "charge": "+1", "hydrogen_is": "H on metal", "metals_about_the_vacant_site_in_the_perfect_film": "In2GaZn", "atoms_within_4_Å_of_the_defect_or_described_below,_by_their_numbers_in_this_cell,_xyz_in_Å": "the vacant site: -0.33 0.57 -1.07; H 167: 0.00 0.00 0.00; Ga 29: -0.48 1.43 0.54; Zn 49: -0.25 -1.42 -1.23; O 83: -2.04 -0.41 -1.48; O 106: 0.79 2.53 -0.34; O 138: 1.26 -0.45 -2.55; In 19: 1.67 1.67 -2.06; O 164: -0.05 1.36 2.34; O 158: -2.08 2.30 0.47; In 1: -2.67 0.65 -3.06; O 78: -1.82 2.57 -2.90; O 80: 1.45 -2.58 -0.95; O 107: -1.42 -2.78 -0.56; O 99: 1.06 1.79 -4.04; O 101: 0.46 -3.06 1.71; In 12: -3.21 -1.63 -0.20; Ga 26: 2.64 -1.60 -1.91; In 8: 1.91 1.70 2.71; Zn 63: 3.49 -1.02 0.88; O 89: 3.69 -0.46 -0.93; In 13: 0.76 -0.18 -4.67; O 109: -1.54 -0.08 -4.67; Ga 40: -1.24 -3.52 1.07; O 126: 3.09 0.04 2.40; Zn 64: -0.34 3.25 -3.95", "atoms": [{"line": "O 1s of atom 107", "is": "the most changed O within 4 Å", "neighbours_(and_how_many_O_each_metal_has)": "Ga at 1.80 Å (4 O), Zn at 1.92 Å (4 O), In at 2.16 Å (5 O)", "from_the_defect_Å": 3.18, "in_the_perfect_film": "Ga at 1.82 Å (4 O), Zn at 1.88 Å (4 O), In at 2.16 Å (5 O)", "moved_from_there_Å": 0.57, "initial-state_shift_in_r²SCAN_eV": -0.81, "of_which_the_change_from_the_perfect_film_eV": -0.63, "shift_with_the_hole_eV": {"r²SCAN": -0.87, "LAK": -0.92, "HSE06": -0.92}}, {"line": "Ga 2p of atom 29", "is": "the nearest metal to an H on metal", "neighbours": "O at 1.83, 1.85 and 1.90 Å; H at 1.60 Å; nearest metal Zn at 3.13 Å", "from_the_defect_Å": 1.6, "in_the_perfect_film": "O at 1.82, 1.84, 1.87 and 1.89 Å; nearest metal Zn at 3.11 Å", "moved_from_there_Å": 0.32, "initial-state_shift_in_r²SCAN_eV": -0.03, "of_which_the_change_from_the_perfect_film_eV": -0.1, "shift_with_the_hole_eV": {"r²SCAN": -0.18, "LAK": -0.18, "HSE06": -0.19}}], "other_atoms_within_4_Å": {"columns": "the atom (and its neighbours), its distance from the defect in Å, its initial-state shift in r²SCAN, and the change in that from the perfect film, in eV", "rows": ["Zn 49 (4 O and 1 H, was 4 O) 1.90 0.28 -0.37", "O 83 (In2Zn) 2.01 -0.54 0.10", "O 106 (InGa2) 2.38 0.40 0.16", "O 138 (In2GaZn) 2.40 0.73 0.47", "In 19 (5 O, was 6 O) 2.49 0.64 0.21", "O 164 (InGaZn) 2.71 -0.21 -0.34", "O 158 (InGaZn) 2.90 -0.23 -0.24", "In 1 (4 O) 3.07 0.28 -0.06", "O 78 (InGaZn) 3.09 0.11 -0.15", "O 80 (Ga2Zn) 3.11 -0.20 -0.37", "O 99 (In2Zn2) 3.50 0.05 0.16", "O 101 (InGa2) 3.54 0.07 -0.27", "In 12 (5 O) 3.60 -0.53 0.07", "Ga 26 (4 O) 3.63 0.18 0.18", "In 8 (4 O) 3.72 -0.14 -0.16", "Zn 63 (3 O, was 4 O) 3.74 0.46 0.29", "O 89 (GaZn2) 3.83 0.19 0.21", "In 13 (6 O) 3.84 0.18 0.24", "O 109 (In3Zn) 3.86 0.18 -0.05", "Ga 40 (4 O) 3.88 -0.32 -0.53", "O 126 (In2Zn) 3.92 0.02 0.21", "Zn 64 (5 O) 3.93 -0.34 -0.01"]}, "initial-state_shifts_in_r²SCAN_of_the_cell's_95_O": {"mean_change_from_the_perfect_film_of_the_13_within_4_Å_eV": -0.06, "greatest_eV": {"here": 1.08, "at_the_same_sites_in_the_perfect_film": 0.86}, "number_over_+0.8_eV": {"here": 2, "at_the_same_sites_in_the_perfect_film": 1}}, "rough_addition_to_the_shifts_beside_the_defect_if_it_were_alone,_with_no_background_or_free_carriers,_as_a_point_charge_in_the_film's_calculated_static_permittivity_eV": 0.25, "mean_seconds_for_one_hole_on_16_vCPUs,_with_the_last_two_starting_from_r²SCAN's_orbitals": {"the start in PBEsol": 252, "r²SCAN": 454, "LAK": 524, "HSE06": 2415}, "run_times": ["r²SCAN ground state, with core levels and field gradients, in VASP, 2 runs (168 atoms): 525 to 971 s each on 16 vCPUs (AMD EPYC).", "single points with a core hole in r²SCAN, then LAK, then HSE06, in VASP, 2 runs (168 atoms): 3,332 to 3,960 s each on 16 vCPUs (AMD EPYC).", "LAK ground state, with core levels and field gradients, in VASP (168 atoms): 1,449 s on 16 vCPUs (AMD EPYC).", "HSE06 ground state, with core levels and field gradients, in VASP (168 atoms): 3,116 s on 16 vCPUs (Intel Xeon)."]}